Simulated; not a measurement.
{"formula": "CsKMg2P2", "space_group": "P4mm", "property": "refractive index and optical absorption", "method": {"name": "r²SCAN+rVV10 by independent particles, moved to HSE06's gap, without excitons, local fields, phonons or spin–orbit coupling", "program": "dft", "known_error": "In our tests on 54 crystals with direct gaps over 1.2 eV, it missed the refractive index measured below the gap by 3% on average, while Abbe numbers were about a quarter too high, and absorption near the edge was often only half the measured."}, "notes": ["The onsets share the error of HSE06's gap. In our tests on 150 semiconductors to which it gave 1 to 4 eV, HSE06 missed the measured gap by 0.3 eV on average, and was up to about 1 eV too narrow in ionic ones.", "The remaining notes are on the crystal's structure and ground state.", "The gap in r²SCAN+rVV10 is typically 20 to 30% too narrow, by our tests."], "values": {"refractive_index_at_long_wavelengths": 2.45, "electronic_permittivity": 6.01, "refractive_index_at_589_nm": 2.72, "refractive_index_at_589_nm_by_polarisation": {"across c": 2.73, "along c": 2.7}, "birefringence_at_long_wavelengths": 0.006, "birefringence_at_589_nm": 0.033, "abbe_number": null, "onset_of_direct_absorption_at_1_per_μm_eV": 2.39, "onset_above_band_gap_eV": 0.13, "onset_of_direct_absorption_at_10_per_μm_eV": 3.1, "direct_absorption_at_589_nm_per_μm": 0, "efficiency_of_an_ideal_solar_cell_0.5_μm_thick_by_direct_absorption_percent": 13.3}, "structure": {"cell": {"a": 4.46, "c": 8.117}, "sites": [["Cs", "1a", 0, 0, 0], ["K", "1b", 0.5, 0.5, 0.2922], ["Mg", "2c", 0.5, 0, 0.6261], ["P", "1a", 0, 0, 0.4525], ["P", "1b", 0.5, 0.5, 0.7949]], "relaxed_in": "r²SCAN+rVV10", "starting_structure": "a calculated one from the Open Quantum Materials Database"}, "ground_state": {"method": "r²SCAN+rVV10", "program": "dft", "energy_above_hull_meV_per_atom": 16, "magnetic_order": "none"}, "notes_on_the_results": {"notes": ["Every transition is moved up by 0.28 eV, which makes the least direct gap 2.35 eV, as in HSE06. The band gap in HSE06 is 2.26 eV, and without phonons nothing is absorbed between the two.", "The transition across r²SCAN+rVV10's least direct gap, at Γ, is allowed: its Kane energy 2|p|²/m is 4.05 eV, as a mean over polarisations (6.1 across c and 0.00 along c). That is summed over the 2 transitions within about 0.03 eV of the lowest.", "Some polarisation reaches 1 per μm at 2.37 eV, and at 2.79 eV all of them do, a spread of 0.42 eV. By axis, it is first reached at 2.37 eV across c and 2.79 eV along c.", "Up to 9 eV, the mean ε₂, smoothed by 0.1 eV, has peaks of 9.2 at 3.9 eV and 14 at 4.9 eV.", "The mean index rises by 0.2906 from 656 to 486 nm, for an Abbe number of 5.9, which doesn't count, since the crystal absorbs at or near those wavelengths.", "Sunlight (AM1.5G) offers 9.6 mA/cm² above the band gap of 2.26 eV, of which a film 500 nm thick on a mirror, with no reflection at its front, absorbs 7.4 by direct transitions. With only the radiative loss of a perfect absorber with that gap, a film's efficiency would be 13.3%."]}, "run_times": {"this_property": ["HSE06 single point with band energies (6 atoms, 75 k-points, bands at 5 k-points): 14 s on 16 vCPUs (Intel Xeon).", "r²SCAN+rVV10 single point with independent-particle optics (6 atoms, 100 k-points, 50-point k-mesh for the optics, 54 bands, k·p interpolation between the k-points): 35 s on 4 vCPUs (Intel Xeon).", "r²SCAN+rVV10 single point with independent-particle optics (6 atoms, 100 k-points, 1 k-point for the optics, 12 empty bands): 21 s on 4 vCPUs (Intel Xeon).", "Together these used 7.5 vCPU-minutes."]}}